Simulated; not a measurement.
{"formula": "Ag2GaAlS4", "space_group": "I-4", "property": "point defect", "of": {"defect": "S vacancy"}, "method": {"name": "DD-RSH-CAM supercell at one k-point, with the atoms held where r²SCAN left them after a search in PBEsol, and corrected for its size", "program": "VASP 6.6.1, with our DFT code for the band gap and the permittivities, and pydefect 0.10.1 for the correction", "known_error": "Seven anion vacancies' levels were 0.2 eV from measured ones on average."}, "notes": ["Charges from +2 to −2 were calculated, in a supercell of 48 atoms whose images lie 10.5 Å apart. There, at one mean-value k-point, away from Γ, VASP relaxed 13 defect structures with PBEsol, and then, with r²SCAN, the best at each charge that the defect held. A relaxation stops, often at its first step in the second functional, once it is predicted to gain under 4 meV more in the first or 8 meV in the second, and that gain is counted. One that runs out of steps may have up to 50 meV left. The size correction (after Kumagai and Oba) uses a static permittivity of 8.2 to 8.3 by axis.", "Only the nearest neighbours are listed, so longer bonds may be left out.", "The remaining notes are on the crystal's structure and ground state.", "r²SCAN puts Cu's and Ag's filled d levels too high, so such a compound's gap is typically 0.6 to 1.1 eV too narrow, and can close."], "caution": "Some of these results are doubtful; see the notes after them.", "values": {"host_band_gap_eV": 3.33, "stable_charges": [2, 0, -1, -2], "transition_levels": [{"charges": "+2/0", "above_valence_band_eV": 1.37, "below_conduction_band_eV": 1.96}, {"charges": "0/-1", "above_valence_band_eV": 2.67, "below_conduction_band_eV": 0.66}, {"charges": "-1/-2", "above_valence_band_eV": 3.23, "below_conduction_band_eV": 0.1}]}, "structure": {"cell": {"a": 5.745, "c": 10.36}, "sites": [["Ag", "2a", 0, 0, 0], ["Ag", "2c", 0, 0.5, 0.25], ["Ga", "2b", 0, 0, 0.5], ["Al", "2d", 0, 0.5, 0.75], ["S", "8g", 0.2078, 0.2514, 0.6262]], "relaxed_in": "r²SCAN", "starting_structure": "a calculated one from the Open Quantum Materials Database"}, "ground_state": {"method": "r²SCAN", "program": "our DFT code", "energy_above_hull_meV_per_atom": 1, "magnetic_order": "none"}, "notes_on_the_results": {"notes": ["VASP then ran DD-RSH-CAM on five of the defect's structures and on the perfect cell, with the atoms held. Those are the states that were stable in r²SCAN or might become so, and the hybrid hasn't tested any other charge. The valence-band top is the perfect cell's highest level, moved by r²SCAN's step from its k-point to the true top, and the gap of 3.3 eV is DD-RSH-CAM's by our DFT code. DD-RSH-CAM's share of exact exchange falls from 100% at short range to 18% at long range, which is the inverse of the crystal's electronic permittivity, and is half way between at 0.4 Å.", "As the Fermi level rises through the gap, the defect's charge goes from +2 to 0, then −1, then −2. (+2/0) lies 1.37 eV above the valence-band top and 1.96 eV below the conduction-band bottom. It takes more than one electron at once (negative U), and there the charge +1 lies 1.00 eV higher. (0/−1) lies 2.67 eV above the valence-band top and 0.66 eV below the conduction-band bottom. (−1/−2) lies 3.23 eV above the valence-band top and 0.10 eV below the conduction-band bottom.", "Counting from the valence-band top, the study from r²SCAN's energies, in HSE06's gap of 2.7 eV, has (+2/0) at 0.80 eV; (0/−1) at 2.16 eV; (−1/−2) at 2.70 eV. That puts (+2/0) 1.90 eV, (0/−1) 0.55 eV and (−1/−2) 0.01 eV below HSE06's conduction-band bottom.", "At a charge of +2, its nearest Al (at first 2.26 Å away) moves about 0.85 Å outwards, its nearest Ga (at first 2.28 Å away) moves about 0.8 Å outwards, and its 2 nearest Ag (at first 2.56 Å away) move about 0.65 Å outwards. At a charge of 0, one Ag atom nearby moves 1.2 Å towards the site, and then has 2 S at 2.66 to 2.82 Å, 1 Ag at 2.68 Å, 1 Ga at 2.81 Å and 1 Al at 2.94 Å, while one other Ag atom moves 1.1 Å towards the site. At a charge of −1, with one unpaired electron and 44% of the atoms' spin on one Ga and one Al, one Ag atom nearby moves 1.3 Å towards the site, and then has 2 S at 2.66 to 2.90 Å, 2 Ag at 2.67 to 3.18 Å, 1 Al at 2.72 Å and 1 Ga at 2.85 Å, while one other Ag atom moves 1.2 Å towards the site. At a charge of −2, one Ag atom nearby moves 1.4 Å towards the site, and then has 1 Ga at 2.62 Å, 1 Al at 2.64 Å, 2 Ag at 2.68 to 3.09 Å and 2 S at 2.74 to 3.12 Å, while one other Ag atom moves 0.9 Å towards the site.", "That near the conduction-band bottom, and at so high a charge, (−1/−2) may not lie in the gap at all, given the error of the correction for the cell's size."]}, "run_times": {"this_property": ["Our DFT code, r²SCAN DFPT permittivity and Born charges with their ground state (8 atoms, 5×5×5 k-mesh, further k-points of its own for the field's response): 97 s on 4 vCPUs (Intel Xeon Platinum 8259CL).", "Our DFT code, RPA@r²SCAN dielectric matrix at one q-point with its ground state (8 atoms, 4 k-points, 713 empty bands, 150 eV screening cutoff): 11 s on 16 vCPUs (AMD EPYC).", "Our DFT code, DD-RSH-CAM single point (8 atoms, 4×4×4 k-mesh): 26 s on 16 vCPUs (AMD EPYC).", "Our DFT code, DD-RSH-CAM's screened stand-in single point with band energies (8 atoms, 4×4×4 k-mesh, bands at 2 k-points): 59 s on 16 vCPUs (AMD EPYC).", "Our DFT code, r²SCAN single point (8 atoms, 4×4×4 k-mesh): 5 s on 4 vCPUs (Intel Xeon 6975P-C).", "Our DFT code, HSE06 single point with band energies (8 atoms, 4×4×4 k-mesh, bands at 2 k-points): 46 s on 16 vCPUs (AMD EPYC).", "Our DFT code, r²SCAN single point with band energies (8 atoms, 5×5×5 k-mesh, bands at 4 k-points): 10 s on 4 vCPUs (AMD EPYC).", "Our DFT code, r²SCAN DFPT Γ-point phonons, permittivity and Born charges with their ground state (8 atoms, 5×5×5 k-mesh, further k-points of its own for the field's response): 37 s on 16 vCPUs (AMD EPYC).", "pydefect, finite-size charge corrections, 18 runs: 2 to 4 s each on 4 vCPUs, summing to 42 s.", "Its runs, timed or not, include those on the perfect crystal, and the semilocal search for the defect's structures."]}}